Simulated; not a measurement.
{"material": "amorphous SiO₂/largely crystalline HfO₂ with an oxide layer of 75% Ac and 25% Sr", "family": "dipole layers between amorphous silica and largely crystalline hafnia", "design": {"dopant": "Ac", "codopant": "Sr", "share": 25}, "added_cations_1e14_per_cm2": {"Ac": 5.44, "Sr": 1.81}, "method": "Learned potentials made this structure. NEP89 quenched the two films, and PET-MAD relaxed them, and then, with every mass set to 25 u, melted the middle of the stack at 5000 K, held it at 3200 K for 4.5 ps, cooled it to 1400 K in 9 ps and then to 100 K, and relaxed it. r²SCAN at 500 eV (PAW, Γ point, dipole correction) then relaxed it for up to 12 steps, towards 0.12 eV/Å. Atoms tagged 0 stayed where the potentials put them, and those tagged 2 moved as one body. The undoped stacks' and crystalline oxides' values were calculated beforehand in the DFT code, with the same PAW files. A threshold shift is the vacuum step of a blank, which is the same stack with a layer of HfO₂, less this stack's.", "check_against_measurements": "This method missed its check: for six elements, differences between mean shifts were 0.32 V off, where 0.25 was allowed and predicting no change gives 0.44. That supports a large change's direction, and not its size. The other quantities are unchecked. No measured shift was compared for Ac. Measured with Sr alone, in other stacks: the most negative of five caps of unknown dose (Kirsch et al., Applied Physics Letters, 2008), whose shifts were 0.25 to 0.6 V in size (Sivasubramani et al., VLSI Symposium 2007).", "limits": "There is no silicon channel, gate metal or fixed charge, and the layer was put at the interface by hand. The potentials have no explicit long-range electrostatics. PET-MAD's energies favour large dipoles more than r²SCAN's do, so it probably exaggerates differences between layers. The slab's free faces can set its gap. The melt's height is fixed by an assumed volume for each oxide, which the added thickness mostly repeats.", "note": "This is one small glass. Its step scatters from glass to glass by 0.6 to 1.2 V, depending on the layer, so only the mean of many is a prediction. A state's shares are as the DFT code divides it among the atoms, and another division would give other shares.", "zero_of_the_shifts": "The blank only adds HfO₂ to HfO₂, which should shift nothing, yet its vacuum step lies 0.26 ± 0.05 V from that of the stack with no layer, for an unknown cause. So the zero of these shifts is unsure by about that much, and those from the blank were mostly more negative than the measured ones.", "threshold_shift_of_all_cells_V": {"mean": -0.721, "standard_error": 0.079, "cells": 128, "mean_from_the_stack_with_no_layer": -0.456}, "r2SCAN": {"vacuum_step_hafnia_less_silica_eV": -0.994, "slab_gap_eV": 4.071, "highest_filled_state_shares": {"Si": 0.01, "O": 0.94, "Hf": 0.04, "Ac": 0.01, "Sr": 0.01}, "lowest_empty_state_shares": {"Si": 0.0, "O": 0.4, "Hf": 0.6, "Ac": 0.0, "Sr": 0.0}, "threshold_shift_V": -0.606, "largest_force_left_eV_per_angstrom": 0.109, "dopants": {"Ac": {"effective_coordination_number": 5.7, "oxygen_bond_angstrom": 2.526, "share_of_its_oxygens_on_Si": 0.62, "share_of_its_oxygens_on_Hf": 0.35}, "Sr": {"effective_coordination_number": 4.97, "oxygen_bond_angstrom": 2.555, "share_of_its_oxygens_on_Si": 0.69, "share_of_its_oxygens_on_Hf": 0.38}}, "Si_O_Si_bridges": 41, "oxygens_on_one_Si": 14, "O_O_bonds": 0}, "structure_from_the_learned_potentials": {"cell_angstrom": [10.5, 10.5, 29.0], "elements": "Si Si Si Si O Si O O O O O O O O Si O Si O O O O Si Si O Si O Si Si O Si O Si O O Si O O Si Si O Si O O O Si O Si O O O O O O O O Si O O O Si O O O O O O Si O O O Si O O O O Hf Hf Hf O O Hf O Hf O Hf O O Hf O O Hf Hf O O Hf Hf O O Hf Hf O O O O Hf O O Hf O Hf O O Hf O O O O O O O Hf O O O O Hf Hf O O O O O Hf Hf O O O O O O O O Hf Hf O Ac Sr O O Sr O O O Ac Ac O O O Ac O O Ac Ac", "tags": "1011010101001010100110011001000000101001000111001101111100101101010111101222222221111221111221211111112211122121212122121112112122111222121222221111111111111111111", "positions_angstrom": [[3.262, 10.21, 11.61], [0.029, 0.477, 6.076], [4.48, 10.174, 14.325], [1.364, 0.981, 9.678], [0.359, 4.674, 5.436], [9.961, 3.352, 10.521], [9.82, 3.483, 7.458], [8.511, 3.259, 9.756], [0.684, 6.24, 7.646], [7.965, 9.118, 12.372], [0.181, 1.954, 5.424], [3.672, 9.9, 7.728], [10.228, 7.147, 10.108], [10.15, 7.222, 5.447], [4.361, 4.11, 9.349], [7.643, 7.976, 5.525], [10.347, 5.944, 9.029], [6.54, 6.491, 7.323], [8.519, 3.264, 5.156], [3.066, 5.059, 9.819], [2.648, 8.969, 12.323], [5.299, 6.483, 8.335], [2.772, 0.63, 7.126], [5.16, 8.679, 14.1], [9.127, 9.814, 11.533], [7.267, 3.893, 7.378], [9.726, 9.904, 8.596], [4.242, 4.217, 15.292], [4.418, 3.445, 7.827], [9.18, 8.419, 5.952], [9.658, 9.838, 5.276], [4.358, 3.107, 6.256], [4.987, 6.878, 5.244], [2.139, 1.494, 8.354], [9.001, 2.101, 13.015], [1.559, 10.446, 6.284], [4.272, 9.825, 10.352], [0.732, 6.16, 6.016], [6.57, 6.749, 5.735], [5.311, 8.016, 8.94], [3.713, 6.039, 5.907], [9.44, 8.628, 7.571], [3.912, 6.239, 7.511], [4.66, 3.023, 10.451], [3.924, 8.905, 9.035], [4.241, 6.569, 11.736], [8.556, 4.02, 8.333], [9.779, 0.637, 7.52], [4.291, 0.352, 12.728], [4.083, 5.852, 15.306], [2.232, 6.563, 5.514], [0.258, 2.034, 10.113], [5.532, 5.306, 9.391], [9.485, 0.733, 12.265], [0.278, 4.639, 9.961], [0.236, 7.318, 11.657], [7.074, 5.351, 5.085], [8.817, 5.601, 8.656], [9.647, 3.36, 12.121], [9.993, 3.36, 5.847], [1.709, 6.595, 11.614], [2.297, 0.841, 10.994], [3.708, 4.437, 5.559], [0.721, 10.027, 9.288], [3.584, 1.677, 6.168], [5.778, 3.915, 14.806], [7.146, 3.866, 5.753], [7.404, 2.162, 13.15], [2.89, 7.755, 9.57], [8.763, 9.944, 9.917], [3.049, 6.473, 10.669], [5.812, 2.971, 5.523], [4.051, 3.562, 16.78], [0.723, 6.738, 23.862], [7.726, 6.738, 23.855], [4.226, 0.119, 22.385], [5.975, 2.784, 23.485], [7.725, 0.121, 22.386], [5.975, 4.254, 22.093], [9.478, 6.783, 21.9], [9.474, 2.783, 23.492], [5.95, 8.314, 18.061], [4.247, 9.403, 18.544], [7.704, 0.576, 20.215], [1.038, 8.864, 17.381], [5.976, 6.782, 21.9], [9.476, 4.254, 22.101], [4.424, 4.3, 18.594], [0.664, 4.072, 16.536], [1.091, 2.478, 18.852], [7.766, 9.626, 18.172], [7.726, 5.369, 22.382], [7.721, 3.931, 23.913], [0.97, 8.075, 19.482], [0.726, 5.371, 22.388], [7.839, 4.57, 18.449], [3.984, 2.656, 19.629], [7.778, 8.217, 19.824], [0.611, 4.407, 18.45], [2.398, 1.287, 19.755], [8.765, 0.917, 17.948], [6.37, 3.152, 18.769], [2.472, 1.535, 21.903], [2.474, 9.507, 22.101], [9.551, 1.505, 19.678], [9.287, 3.431, 19.294], [8.07, 4.081, 16.554], [0.723, 0.121, 22.388], [5.977, 1.531, 21.902], [6.077, 7.027, 19.804], [2.472, 6.785, 21.904], [0.382, 10.247, 16.173], [4.225, 5.37, 22.384], [4.371, 5.578, 20.242], [4.227, 6.736, 23.858], [3.08, 9.87, 15.05], [9.474, 9.506, 22.096], [4.226, 3.929, 23.911], [4.221, 0.219, 20.236], [5.976, 9.503, 22.096], [5.845, 1.524, 19.792], [9.547, 8.604, 18.048], [7.674, 5.666, 20.232], [0.725, 1.489, 23.863], [9.52, 5.837, 18.219], [9.619, 7.204, 19.719], [2.475, 2.783, 23.488], [5.845, 0.348, 18.179], [7.724, 9.18, 23.913], [0.722, 9.181, 23.914], [0.641, 0.362, 20.274], [4.262, 8.092, 20.053], [2.561, 6.842, 19.727], [2.474, 8.034, 23.489], [4.226, 9.178, 23.912], [0.725, 3.931, 23.915], [0.821, 7.603, 15.816], [7.725, 1.488, 23.862], [2.564, 0.08, 18.129], [4.224, 1.487, 23.857], [2.475, 4.256, 22.099], [9.475, 1.534, 21.906], [5.976, 8.032, 23.485], [9.474, 8.032, 23.486], [3.246, 3.458, 14.259], [5.103, 2.776, 12.708], [1.75, 1.733, 15.96], [2.541, 5.188, 18.486], [2.971, 7.973, 17.829], [5.894, 8.271, 11.668], [7.581, 9.538, 16.182], [9.565, 2.29, 14.516], [0.714, 5.651, 20.244], [9.687, 4.956, 14.939], [2.659, 7.457, 14.114], [10.494, 8.944, 11.83], [8.257, 6.836, 15.167], [5.332, 0.877, 14.929], [7.253, 1.87, 15.911], [6.009, 5.683, 18.146], [10.199, 6.744, 13.062], [6.148, 7.164, 15.903], [9.414, 8.879, 14.693]]}, "structure_after_r2SCAN": {"cell_angstrom": [10.5, 10.5, 29.0], "elements": "Si Si Si Si O Si O O O O O O O O Si O Si O O O O Si Si O Si O Si Si O Si O Si O O Si O O Si Si O Si O O O Si O Si O O O O O O O O Si O O O Si O O O O O O Si O O O Si O O O O Hf Hf Hf O O Hf O Hf O Hf O O Hf O O Hf Hf O O Hf Hf O O Hf Hf O O O O Hf O O Hf O Hf O O Hf O O O O O O O Hf O O O O Hf Hf O O O O O Hf Hf O O O O O O O O Hf Hf O Ac Sr O O Sr O O O Ac Ac O O O Ac O O Ac Ac", "tags": "1011010101001010100110011001000000101001000111001101111100101101010111101222222221111221111221211111112211122121212122121112112122111222121222221111111111111111111", "positions_angstrom": [[3.147, 10.154, 11.604], [0.029, 0.477, 6.076], [4.5, 10.111, 14.283], [1.349, 0.989, 9.67], [0.359, 4.674, 5.436], [9.987, 3.381, 10.498], [9.82, 3.483, 7.458], [8.521, 3.276, 9.761], [0.684, 6.24, 7.646], [7.927, 9.281, 12.329], [0.181, 1.954, 5.424], [3.672, 9.9, 7.728], [10.223, 7.189, 10.072], [10.15, 7.222, 5.447], [4.396, 4.092, 9.349], [7.643, 7.976, 5.525], [10.343, 5.964, 9.026], [6.54, 6.491, 7.323], [8.519, 3.264, 5.156], [3.093, 5.03, 9.78], [2.427, 8.948, 12.279], [5.299, 6.483, 8.335], [2.772, 0.63, 7.126], [5.187, 8.645, 13.956], [9.099, 9.921, 11.478], [7.267, 3.893, 7.378], [9.726, 9.904, 8.596], [4.297, 4.206, 15.187], [4.418, 3.445, 7.827], [9.18, 8.419, 5.952], [9.658, 9.838, 5.276], [4.358, 3.107, 6.256], [4.987, 6.878, 5.244], [2.139, 1.494, 8.354], [9.124, 2.161, 13.009], [1.559, 10.446, 6.284], [4.179, 9.773, 10.357], [0.732, 6.16, 6.016], [6.57, 6.749, 5.735], [5.293, 8.024, 8.918], [3.713, 6.039, 5.907], [9.44, 8.628, 7.571], [3.912, 6.239, 7.511], [4.708, 2.979, 10.407], [3.89, 8.885, 9.016], [4.247, 6.654, 11.624], [8.556, 4.02, 8.333], [9.779, 0.637, 7.52], [4.184, 0.258, 12.712], [4.156, 5.834, 15.249], [2.232, 6.563, 5.514], [0.248, 2.061, 10.045], [5.558, 5.298, 9.372], [9.56, 0.816, 12.189], [0.295, 4.662, 9.926], [0.322, 7.428, 11.588], [7.074, 5.351, 5.085], [8.817, 5.601, 8.656], [9.733, 3.431, 12.099], [9.993, 3.36, 5.847], [1.708, 6.556, 11.486], [2.255, 0.85, 10.997], [3.708, 4.437, 5.559], [0.721, 10.026, 9.27], [3.584, 1.677, 6.168], [5.817, 3.886, 14.691], [7.146, 3.866, 5.753], [7.534, 2.218, 13.166], [2.845, 7.724, 9.469], [8.72, 10.029, 9.863], [3.054, 6.464, 10.586], [5.812, 2.971, 5.523], [4.126, 3.563, 16.688], [0.848, 6.927, 23.678], [7.852, 6.927, 23.671], [4.351, 0.308, 22.2], [6.1, 2.972, 23.301], [7.851, 0.31, 22.202], [6.101, 4.443, 21.908], [9.603, 6.972, 21.715], [9.6, 2.972, 23.307], [6.074, 8.46, 17.914], [4.374, 9.555, 18.364], [7.828, 0.748, 20.058], [1.192, 9.031, 17.22], [6.102, 6.971, 21.715], [9.602, 4.443, 21.917], [4.537, 4.435, 18.428], [0.824, 4.246, 16.386], [1.205, 2.643, 18.688], [7.902, 9.758, 18.002], [7.851, 5.558, 22.198], [7.847, 4.12, 23.728], [1.097, 8.236, 19.335], [0.851, 5.56, 22.203], [7.959, 4.716, 18.274], [4.116, 2.818, 19.499], [7.9, 8.365, 19.662], [0.732, 4.572, 18.285], [2.524, 1.45, 19.557], [8.886, 1.063, 17.797], [6.498, 3.299, 18.611], [2.598, 1.723, 21.718], [2.6, 9.696, 21.917], [9.683, 1.675, 19.49], [9.408, 3.593, 19.13], [8.135, 4.229, 16.394], [0.849, 0.31, 22.204], [6.103, 1.72, 21.718], [6.193, 7.183, 19.622], [2.597, 6.974, 21.72], [0.491, 10.394, 16.048], [4.351, 5.559, 22.199], [4.494, 5.741, 20.075], [4.352, 6.925, 23.674], [3.177, 9.752, 15.113], [9.6, 9.694, 21.912], [4.352, 4.118, 23.726], [4.35, 0.374, 20.056], [6.102, 9.692, 21.911], [5.97, 1.674, 19.606], [9.684, 8.767, 17.905], [7.802, 5.828, 20.063], [0.85, 1.678, 23.678], [9.637, 5.988, 18.033], [9.741, 7.362, 19.524], [2.601, 2.972, 23.304], [5.974, 0.513, 17.995], [7.849, 9.369, 23.728], [0.848, 9.37, 23.729], [0.774, 0.534, 20.106], [4.39, 8.267, 19.9], [2.696, 7.012, 19.531], [2.6, 8.222, 23.305], [4.351, 9.367, 23.728], [0.851, 4.12, 23.731], [0.9, 7.694, 15.758], [7.851, 1.677, 23.677], [2.677, 0.214, 17.983], [4.35, 1.676, 23.673], [2.601, 4.445, 21.915], [9.6, 1.723, 21.721], [6.101, 8.221, 23.301], [9.6, 8.221, 23.301], [3.284, 3.443, 14.172], [5.158, 2.606, 12.677], [1.707, 1.944, 15.75], [2.671, 5.333, 18.324], [3.111, 8.088, 17.704], [5.941, 8.293, 11.594], [7.674, 9.665, 16.046], [9.762, 2.33, 14.473], [0.836, 5.819, 20.069], [9.774, 5.092, 14.801], [2.677, 7.378, 14.07], [10.435, 9.022, 11.711], [8.326, 6.95, 14.967], [5.376, 0.842, 14.796], [7.264, 1.969, 15.823], [6.116, 5.821, 17.99], [10.381, 6.895, 13.042], [6.229, 7.213, 15.758], [9.527, 9.0, 14.582]]}, "run_times": ["melt and quench of 2 cells with the learned potential PET-MAD, 64 runs (163 atoms): 2,123 to 6,211 s each on 4 vCPUs (AMD EPYC, Intel Xeon).", "r²SCAN relaxation, 128 runs (163 atoms): 343 to 2,501 s each on 16 vCPUs (AMD EPYC, Intel Xeon).", "HSE06 single point, 4 runs (163 atoms): 776 to 2,224 s each on 16 vCPUs (AMD EPYC, Intel Xeon)."]}